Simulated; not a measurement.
{"formula": "K3NiO2", "space_group": "P4_2/mnm", "property": "refractive index and optical absorption", "method": {"name": "r²SCAN by independent particles, moved to HSE06's gap, without excitons, local fields, phonons or spin–orbit coupling", "program": "dft", "known_error": "We have no test on magnets, and in our tests on 54 other crystals with direct gaps over 1.2 eV, it missed the refractive index measured below the gap by 3% on average."}, "notes": ["The onsets share the error of HSE06's gap. In our tests on 44 magnetic insulators of 3d metals, HSE06 missed the measured gap, mostly an edge of absorption, by 0.7 eV on average, and was usually too wide.", "The remaining notes are on the crystal's structure and ground state.", "r²SCAN can choose the wrong magnetic order, or give one to a crystal that really has none."], "caution": "Some of these results are doubtful; see the notes after them.", "structure": {"cell": {"a": 6.048, "c": 6.901}, "sites": [["K", "2a", 0, 0, 0], ["K", "4d", 0, 0.5, 0.25], ["Ni", "2b", 0, 0, 0.5], ["O", "4f", 0.2951, 0.2951, 0]], "relaxed_in": "r²SCAN", "starting_structure": "a calculated one from the Materials Project"}, "values": {"refractive_index_at_long_wavelengths": 1.73, "electronic_permittivity": 3.0, "refractive_index_at_589_nm": 1.78, "refractive_index_at_589_nm_by_polarisation": {"across c": 1.8, "along c": 1.73}, "birefringence_at_long_wavelengths": 0.064, "birefringence_at_589_nm": 0.077, "abbe_number": 21, "onset_of_direct_absorption_at_1_per_μm_eV": 3.84, "onset_above_band_gap_eV": 1.16, "onset_of_direct_absorption_at_10_per_μm_eV": 4.24, "direct_absorption_at_589_nm_per_μm": 0, "efficiency_of_an_ideal_solar_cell_0.5_μm_thick_by_direct_absorption_percent": 0.5}, "ground_state": {"method": "r²SCAN", "program": "dft", "energy_above_hull_meV_per_atom": 0, "magnetic_order": "ferromagnetic", "kind_of_order_is_decided_in_this_method": false}, "notes_on_the_results": {"notes": ["Every transition is moved up by 2.16 eV, which makes the least direct gap 3.04 eV, as in HSE06. The band gap in HSE06 is 2.68 eV, and without a phonon or the flip of a spin nothing is absorbed between the two.", "The transition across r²SCAN's least direct gap, at A, is forbidden or nearly so: its Kane energy 2|p|²/m is under 0.01 eV. The first transition at that point whose mean Kane energy is 1 eV or more lies 2.89 eV higher.", "Direct absorption that is under 1 per μm, but can still matter in a thick piece, begins at the least direct gap of 3.04 eV.", "The polarisations' onsets lie close together: their spread, from where one reaches 1 per μm to where all do, is 0.08 eV.", "Up to 10 eV, the mean ε₂, smoothed, has 5 peaks, of which the lowest in energy and the most prominent are 0.55 at 4.0 eV, 5.0 at 6.0 eV, 3.9 at 6.9 eV and 2.8 at 8.8 eV.", "Sunlight (AM1.5G) offers 4.2 mA/cm² above the band gap of 2.68 eV, of which a film 500 nm thick on a mirror, with no reflection at its front, absorbs 0.2 by direct transitions. With only the radiative loss of a perfect absorber with that gap, a film's efficiency would be 0.5%. That is as uncertain as the absorption near the edge.", "The shift exceeds the gap that it corrects, so the strength of the absorption near the edge is uncertain. Where that absorption is strong, the index is uncertain too, even at long wavelengths. In a magnet one shift for all transitions is crude, and those within an ion's own shell, which colour many such crystals, are missing.", "The remaining notes are on the crystal's structure and ground state.", "The magnetic order is undecided, since the lowest states are too close to rank with confidence.", "The gap depends on the order: in r²SCAN and on the same k-points, another state, with opposed spins and no net moment, has a gap that is 0.09 eV wider.", "Without a U, the gap in r²SCAN of a compound with moments on an open d shell can be several times too narrow."]}, "run_times": {"this_property": ["HSE06 single point with band energies (12 atoms, 32 k-points, bands at 1 k-point, spin-polarised): 32 s on 16 vCPUs (AMD EPYC).", "r²SCAN single point with independent-particle optics, 2 runs (12 atoms, 144 k-points, spin-polarised): 44 s (1 k-point for the optics, 28 empty bands) and 6.9 min (59 empty bands) on 4 vCPUs (AMD EPYC).", "Together these used 39 vCPU-minutes."]}}